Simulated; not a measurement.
{"formula": "NaSr2YF8", "space_group": "I-4m2", "property": "orbital make-up of the electronic states", "method": {"name": "r²SCAN, with Löwdin's projections of the states", "program": "our DFT code", "known_error": "In our tests on 61 crystals, our DFT code and VASP agreed within 0.05 eV on a centre and 1 point on a share nine times in ten, but another choice of orbitals often changes a share by 10 to 60% of itself, and typically moves a centre by 0.1 eV, or by 0.3 for an early metal's d and 0.7 for a metal's p."}, "notes": ["Our DFT code projects the states on free atoms' orbitals, made orthogonal by Löwdin's method, and our own script averages over energy, so counts and shares are approximate.", "A shell's centre is the mean energy of the middle 80% of its filled states, over all its element's atoms, and its marks are the means around their 10% and 90% points. Its count includes its share of the bonds, so a formally empty shell has one too.", "What a shell has below the lowest energy that is counted, as in the 2s bands of N, O and F, is left out, so its count can be short.", "Energies are from the valence-band top, and states are counted down to −12 eV. A shell may have gaps between its marks, so its centre is a mean and needn't be a level. Weight in a distant band can pull a mark far out, and the centre too.", "The shares of the highest filled and the lowest empty state are means over any states that are degenerate with them. Those within 0.3 eV can differ, since a flatter band nearby can outweigh that state.", "The empty d shell of Sr is projected on for the shares, and not for the counts.", "The d shells of Sr and Y are wide enough to take in part of the neighbours' states, so their weight in the filled states can be too high.", "The remaining notes are on the crystal's structure and ground state.", "The gap of a halide in r²SCAN is typically 25 to 35% too narrow, by our tests."], "caution": "Some of these results are doubtful; see the notes after them.", "structure": {"cell": {"a": 5.613, "c": 11.229}, "sites": [["Na", "2a", 0, 0, 0], ["Sr", "2b", 0, 0, 0.5], ["Sr", "2c", 0, 0.5, 0.25], ["Y", "2d", 0, 0.5, 0.75], ["F", "16j", 0.2363, 0.2641, 0.6316]], "relaxed_in": "r²SCAN", "starting_structure": "a calculated one from the Alexandria database"}, "values": {"filled_shells": {"Y 4d": {"electrons_per_atom": 0.9, "centre_eV": -1.98, "lower_mark_eV": -2.3, "upper_mark_eV": -1.4}, "F 2p": {"electrons_per_atom": 5.7, "centre_eV": -1.16, "lower_mark_eV": -2.1, "upper_mark_eV": -0.3}}, "shares_within_0.3_eV_of_the_valence_band_top_percent": {"F 2p": 99, "the rest": 1}, "shares_within_0.3_eV_of_the_conduction_band_bottom_percent": {"F 2p": 1, "Sr 4d": 1, "the rest": 97}, "shares_of_the_highest_filled_state_percent": {"F 2p": 100}, "shares_of_the_lowest_empty_state_percent": {"Sr 4d": 1, "the rest": 99}}, "ground_state": {"method": "r²SCAN", "program": "our DFT code", "energy_above_hull_meV_per_atom": 21, "magnetic_order": "none"}, "notes_on_the_results": {"notes": ["The rest of the states lies in shells that aren't named, such as most elements' outer s, or in no orbital, as between the atoms. At the conduction-band bottom it is so large that the named shells are a poor description. Most metals' empty p shells aren't projected on, so their neighbours' counts and shares take in part of that weight."]}, "run_times": {"this_property": ["Our DFT code, r²SCAN single point with density of states, 2 runs (12 atoms, 5×5×5 k-mesh, 11×11×11 k-mesh for the density of states): 15 to 25 s each on 16 vCPUs (Intel Xeon).", "Of these, the runs added for the analysis of the shells (methods run: r²SCAN) used 4.0 vCPU-minutes.", "Of these, the runs added for the analysis of the band edges (methods run: r²SCAN) used 6.7 vCPU-minutes.", "A calculation may also rest on runs that weren't added for it."]}}